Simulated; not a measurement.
{"step": "Al(CH3)Cl* → AlCl* + CH3*", "face": "W(110)", "about": "Part of a network of reactions for the thermal atomic layer deposition of W on itself. The slab was cut from the crystal at rev-vdW-DF2's lattice (a = 3.172 Å), and is 6.7 Å thick, with its lowest 50% of atoms held. In rev-vdW-DF2's tests of this slab with Cl, CO and an adatom, a finer k-mesh than the energies' moved an energy of adsorption by up to 0.04 eV (2.1%), a wider cell (where the site was the same) by 0.010 eV (0.5%), and more held layers by 0.02 eV (0.8%), where the percentages are of those energies' mean size.", "method": "Plane-wave PAW DFT in our DFT code. rev-vdW-DF2 made the structures and vibrations, from starts that learned potentials proposed, and r²SCAN+rVV10, optB88-vdW and RPBE are single points on those structures. optB88-vdW is close kin to rev-vdW-DF2, so their agreement shows little, and RPBE has no dispersion, so it binds large fragments too weakly. A star marks what is adsorbed. Each fragment is alone in its cell on a clean face, where a film that grows is crowded and rough. Energies are electronic, with no zero-point energy unless they say so. The slab is W64, with its lowest 32 atoms held, in a cell of 1.14 nm² by 25 Å, with a dipole correction. Its k-mesh is 3×3 for structures and 3×3 for energies, which are extrapolated from a Gaussian smearing of 0.2 eV. Each energy had a search for lower electronic states. rev-vdW-DF2's also tested for a magnet, and the other methods have spin only where it found one. Wavenumbers are with the slab held still, so by the reduced mass the stretch of a bond to one of its atoms is too low, by up to about half where that atom is much the lighter. Reactants and products are each at their lowest found, and apart, from runs that aren't among those timed here. Atoms count as bonded within 1.22 times the sum of their covalent radii plus 0.1 Å, and hollows of different stacking aren't told apart.", "search": "The learned potential PET-MAD began 18 scans and 40 guesses with the bonds half made, and refined the lowest, which it also tried at 24 other places. Another learned potential climbed from 32 copies of the lowest tops. A second search began from a low pose of Al(CH3)Cl* that DFT had relaxed, and DFT also tried pulling that apart. DFT tried 3 of the lowest paths, and a lower one may exist. Moves between sites and conformers are taken to be faster than the step. One calculator jumped between all these structures, which is the likely cause of any warning on its trajectory's energy.", "known_errors": ["Against 15 barriers of small molecules on Ru, Rh, Ir and NiAl, derived from measurements (three are those of functionals that match molecular beams, one of them RPBE), the mean absolute error was 0.41 eV (46% of the mean size) in rev-vdW-DF2, 0.50 (55%) in r²SCAN+rVV10, 0.35 (39%) in optB88-vdW and 0.16 (18%) in RPBE. On average rev-vdW-DF2 put the 7 from the gas 0.56 eV (77%) too low, the 5 splittings on the surface 0.29 eV (31%) too low and the 3 recombinations 0.28 eV (22%) too high. In rev-vdW-DF2, 29 differences between them of over 0.2 eV (0.87 on average) were 58% off, and 86% had the right sign. So rev-vdW-DF2 missed our pass mark (0.2 eV and 25%, with differences under 50% off and 85% right in sign). RPBE met it. Trends between faces are barely tested. No measured case had a halogen, a precursor or a large ligand, or was on Mo or a silicide.", "In all 26 whole reactions that were checked against tabulated enthalpies (of metal halides, carbonyls and RuO₄), all four methods put the way from the gaseous precursor to the film too far uphill, by a mean 1.6 to 1.9 eV a molecule (47% to 57% of the mean size). Their spread doesn't show this error, and how it's shared among the steps is unknown.", "A random 162 steps were searched again on PET-MAD alone, about three times as hard and from another seed. In rev-vdW-DF2 its top was over 0.1 eV lower (about 14% of a typical barrier) in 24, and that much higher in 11. Only 10 of the lower ones were converged saddles that lead to the products, and those were at most 0.5 eV lower.", "As a test of the program alone, VASP made r²SCAN+rVV10 single points on the same structures for 1099 steps of smaller fragments without spin. Its barriers differed from our DFT code's by a mean 0.004 eV (0.6% of their mean size), and by at most 0.03."], "outcome": "The top is a saddle that was converged on DFT's forces, with a negative curvature along its mode. DFT relaxations from its two sides gave the structures before and after it. Those could stop at 0.05 eV/Å, so either may be a shelf and no true minimum.", "top_above_the_reactants_eV": {"rev-vdW-DF2": 0.61, "r²SCAN+rVV10": 0.65, "optB88-vdW": 0.56, "RPBE": 0.48, "range": "0.17 eV, 30% of their mean size (0.09 eV without RPBE)"}, "reaction_energy_eV": {"rev-vdW-DF2": -0.26, "r²SCAN+rVV10": -0.36, "optB88-vdW": -0.21, "RPBE": -0.31, "range": "0.15 eV, 53% of their mean size (0.15 eV without RPBE)", "signs": "agree"}, "rates": {"about": "By transition-state theory, at kT/h over the highest in free energy of the top and the two sides, with no tunnelling, diffusion or count of equivalent paths. Where two fragments meet, a constant is per site, and is to be multiplied by both coverages. The adsorbate's atoms vibrate harmonically on a rigid slab, with imaginary modes and those under 50 cm⁻¹ raised to that, which understates the entropy of what is loosely bound.", "°C": [200, 300, 400], "forward": {"rev-vdW-DF2_zero_point_change_to_the_top_eV": -0.02, "rev-vdW-DF2_prefactor_over_the_top_at_300_°C_per_s": "1.6e+12", "log10_rate_constant_per_s": {"rev-vdW-DF2": [6.0, 7.1, 7.8], "r²SCAN+rVV10": [5.5, 6.7, 7.5], "optB88-vdW": [6.4, 7.4, 8.2], "RPBE": [7.4, 8.2, 8.8], "range": [1.9, 1.5, 1.3], "range_without_RPBE": [0.9, 0.7, 0.7]}}, "backward": {"rev-vdW-DF2_zero_point_change_to_the_top_eV": 0.02, "rev-vdW-DF2_prefactor_over_the_top_at_300_°C_per_s": "1.5e+13", "log10_rate_constant_per_s": {"rev-vdW-DF2": [3.7, 5.4, 6.6], "r²SCAN+rVV10": [2.2, 4.1, 5.5], "optB88-vdW": [4.7, 6.2, 7.3], "RPBE": [4.6, 6.1, 7.2], "range": [2.5, 2.1, 1.8], "range_without_RPBE": [2.5, 2.1, 1.8]}}}, "in_rev-vdW-DF2": {"apart": {"Al(CH3)Cl*": "Al to 3 W; Cl to 3 W", "AlCl*": "Al to 4 W", "CH3*": "C to 3 W"}, "along_the_path": {"before": {"eV_against_the_top_on_the_structures_mesh": -0.01, "parting_Al1–C2_Å": 2.27, "bonded": "Al to 4 W; C to 1 W"}, "top": {"eV_against_the_top_on_the_structures_mesh": 0.0, "parting_Al1–C2_Å": 2.43, "bonded": "Al to 4 W; C to 1 W"}, "after": {"eV_against_the_top_on_the_structures_mesh": -0.89, "parting_Al1–C2_Å": 3.9, "bonded": "Al to 4 W; C to 3 W"}}, "at_the_top": {"bonds_to_the_slab_Å": {"Al1–W(s)": [2.68, 2.68, 2.69, 3.27], "C2–W(s)": [2.32]}, "own_bonds_Å": {"Al1–C2": 2.43, "C2–H3": 1.11, "C2–H4": 1.1, "C2–H5": 1.1, "Al1–Cl6": 2.12}, "bader_charge_e": 0.22, "bader_charges_e": {"Al1": 1.55, "C2": -0.52, "H3": -0.02, "H4": 0.01, "H5": 0.01, "Cl6": -0.8}, "work_function_eV": {"clean": 5.02, "with_it": 5.21}, "d_band_centre_of_the_bonded_atoms_when_clean_eV": 0.0, "largest_move_of_a_slab_atom_Å": 0.17, "wavenumbers_cm-1": "85i 38 75 79 135 147 155 206 382 533 592 647 1231 1366 1379 2826 2895 2949", "structure_Å": "Al1 0.00 0.00 2.08; C2 1.96 -1.39 2.43; H3 1.43 -0.99 3.32; H4 1.94 -2.47 2.62; H5 2.99 -1.02 2.60; Cl6 -0.59 0.45 4.07; W(s) -1.23 -1.15 -0.01; W(s) -2.09 1.47 0.04; W(s) 1.54 -1.10 0.17; W(s) 0.66 1.53 -0.02"}}, "notes_on_the_results": {"doubts": ["Al(CH3)Cl* is 0.48 eV higher in rev-vdW-DF2 in the lowest pose found with no bond past the usual limit."]}, "run_times": ["a search for a fragment's poses with the learned potential PET-MAD (70 atoms): 335 s on 16 vCPUs (AMD EPYC).", "a search for a step's saddles with the learned potential PET-MAD, 2 runs (70 atoms): 1,014 to 1,189 s each on 16 vCPUs (AMD EPYC, Intel Xeon).", "rev-vdW-DF2 search for a saddle and its ends in our DFT code, with the learned potential PET-MAD choosing the steps, 4 runs (70 atoms): 518 to 5,113 s each on 16 vCPUs (AMD EPYC, Intel Xeon).", "rev-vdW-DF2 relaxation of a slab in our DFT code (64 atoms): 78 s on 16 vCPUs (Intel Xeon).", "rev-vdW-DF2 single point on a slab in our DFT code, with a search for lower electronic states, 3 runs (64 to 70 atoms): 122 to 614 s each on 16 vCPUs (AMD EPYC, Intel Xeon).", "r²SCAN+rVV10 single point on a slab in our DFT code, with a search for lower electronic states, 2 runs (64 to 70 atoms): 151 to 548 s each on 16 vCPUs (AMD EPYC, Intel Xeon).", "optB88-vdW single point on a slab in our DFT code, with a search for lower electronic states, 2 runs (64 to 70 atoms): 45 to 197 s each on 16 vCPUs (AMD EPYC, Intel Xeon).", "RPBE single point on a slab in our DFT code, with a search for lower electronic states, 2 runs (64 to 70 atoms): 29 to 57 s each on 16 vCPUs (AMD EPYC).", "searches for saddles and their ends with a learned potential, and not DFT (70 atoms): 20 s on one shared H100.", "rev-vdW-DF2 force constants of an adsorbate by finite differences in our DFT code (70 atoms): 1,017 s on 16 vCPUs (AMD EPYC)."]}